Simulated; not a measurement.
{"property": "core-level binding energies and their shifts (XPS)", "surface": "bare TiN(100)", "species": "Si(nPr)Cl3 (trichloro(propyl)silane), after a reaction on the surface. It is split into C3H7Cl2Si (bonded to the surface's Ti) and Cl (bonded to the surface's Ti). Within the adsorbate 1 Si–Cl bond opened.", "structure_from": "r²SCAN+rVV10 in our DFT code relaxed it, after a search with a learned potential. That search was for the whole adsorbate and met this product on the way, so other products may lie lower, and the barrier to it wasn't calculated. In that functional it lies at -2.61 eV from the clean slab and the free adsorbate.", "series": ["Core levels of the products of the adsorption of Si(nPr)Cl3 on the metals, nitrides and oxides that meet in selective deposition, changing the surface"], "slab": "The slab was cut from the bulk crystal, with 4 atomic layers. The lowest 2 are held at the bulk's places. Here its cell has 52 Ti, 52 N, Si, 3 C, 7 H and 3 Cl in all, on 1.16 nm², which makes 0.86 of the added species per nm².", "definition": "A binding energy is the energy that takes one electron out of that atom's core shell, with the other electrons relaxed and the nuclei held, as in the main line of an X-ray photoelectron spectrum (XPS). It counts from the Fermi level. For a shift from a gas, the clean face's work function is added. A shift is this line less the other, so that a positive one is a higher binding energy. Its initial-state part is the change in the depth of the shell's Kohn–Sham level without a hole, and its final-state part is the rest, which is negative where the hole is better screened. Satellites, multiplets and vibrations are left out.", "method": "Plane-wave PAW DFT in VASP 6.6.1, in r²SCAN, RPBE and PBEsol, all on that one structure, with a cutoff of 450 eV, real-space projectors, Gaussian smearing of 0.15 eV, a Γ-centred 3×3 mesh, and the Coulomb kernel cut off across the vacuum. The PAW files are Ti_sv, N_GW, Si_GW, C, H and Cl_GW. Each energy is the difference of two self-consistent total energies, with and without the hole (ΔSCF). The hole is spherical and has no spin, and the rest of the core is frozen. The runs have no spin. The electron goes to the Fermi level. Our own classical correction, for a charge and its mirror image with the calculated dipole, takes out the repulsion of the hole's periodic images. Charges are Bader's, from critic2, and count the hole's own. They're only a rough guide to a shift, since a hole makes its atom's basin swell, and the border between two atoms of one element moves easily. So a species' gain of Bader electrons overstates what the hole draws from the slab, most of all where its atom is bonded to the surface. A bond here is a distance within about 0.4 Å of the sum of two covalent radii. For H that is 0.3 Å, so a line's fragment may be named without an H that bridges to the surface.", "scale": "The calculation gives only differences, so each functional is made to match one measured line of each element, which no shift depends on: Si 2p3/2 at 107.1 eV in SiH4 gas (our estimate from the 107.3 eV that Ozaki et al., 2016 give for Si 2p, which we take for the doublet's centre); Cl 2p3/2 at 207.39 eV in HCl gas (as given by Beach, 1985); C 1s at 290.84 eV in CH4 gas (as given by Wang and Chong, 2025); Ti 2p3/2 at 453.8 eV from the Fermi level in titanium (as given by the X-Ray Data Booklet); N 1s at 405.52 eV in NH3 gas (as given by Jana and Herbert, 2023).", "known_errors": "Our lab check was on faces of metals, clean and with atoms or small molecules. r²SCAN missed 19 measured shifts of the substrate's own top atoms by 0.07 eV on average, or 20% of their mean size (RPBE by 0.06 eV and PBEsol by 0.06 eV), and by 0.1 at most, and had the right sign in 15 of the 15 of 0.2 eV or more. It missed 34 binding energies by 0.20 eV on average, or 0.05% (RPBE by 0.26 eV and PBEsol by 0.27 eV), and by 0.7 at most. In a change of those from one species or surface to another it missed by 0.29 eV, or 23% of the changes' mean size. That met our own marks. It had no case like this one, with such a species on this sort of substrate, so these values' errors may be larger. The scale of Ti is set in a metallic crystal, and carries over to other materials less well. On such scales r²SCAN's binding energies of gases were off from measurements by -0.1 to +0.1 eV for Sn, -1.2 to -0.3 eV for Ti, -1.1 to -0.3 eV for Cr, +0.3 to +0.4 eV for Fe and +0.2 to +0.9 eV for Co (at most 0.3%), and no other element was tested. A distance between such a line and another element's has that error too, and shifts between like compounds should be surer. On the molecules by which we chose the PAW files, r²SCAN's shifts differed on average from those of all-electron PySCF, whose whole core relaxes, by 0.18 eV for Si (7%; 6 molecules; 0.11 eV in the final-state part alone), 0.09 eV for Cl (3%; 7 molecules; 0.03 eV in the final-state part alone), 0.05 eV for C (1%; 10 molecules; 0.03 eV in the final-state part alone), 0.09 eV for Ti (3%; 3 molecules; 0.10 eV in the final-state part alone) and 0.04 eV for N (1%; 8 molecules; 0.02 eV in the final-state part alone). In tests on Al, Cu or Ru, a line moved by 0.02 eV on average and 0.07 at most with the holes twice as far apart, at the same coverage (6 holes, in PBEsol); by 0.01 eV on average and 0.02 at most with a finer k-mesh (6 holes, in PBEsol); by 0.04 eV on average and 0.14 at most with a cutoff of 600 eV and exact projectors (6 holes, in r²SCAN). At the top of a tall species the holes' distance moved one by 0.11 eV. No thicker slab of a metal was tested. No shift of a surface species from a free molecule was checked against measurements, and such a one also has the error of the face's vacuum level. The lines are for this coverage, and include the field of the species in the other cells. In three PBEsol tests outside metals, a quarter of the coverage moved a line by 0.14 to 0.37 eV, or 14 to 27% of the species' change to the vacuum level. A line also depends on its structure: bonds 0.02 Å shorter moved one molecule's Hf 4f by 0.22 eV.", "substrate": {"about": "Its own lines are of a hole in a supercell of 128 atoms of the bulk crystal, at the slab's calculated lattice. The scales' crystals have lattices of their own, so even a pure metal's line can differ a little from the one that sets its scale.", "binding_energy_eV": {"Ti 2p3/2": {"r²SCAN": 454.73, "RPBE": 454.75, "PBEsol": 454.76}, "N 1s": {"r²SCAN": 397.22, "RPBE": 397.22, "PBEsol": 397.43}}, "clean_face's_work_function_eV": {"r²SCAN": 2.71, "RPBE": 2.63, "PBEsol": 2.91}, "work_function_with_the_species_in_r²SCAN_eV": 3.8}, "lines": [{"line": "Si 2p3/2", "atom": "Si1", "which_is": "Si in C3H7Cl2Si, bonded to C and 2 Cl, and to Ti of the surface", "atoms_like_it_with_itself": 1, "bond_lengths_ang": {"C": [1.88], "Cl": [2.19, 2.23], "surface Ti": [2.6]}, "height_over_the_clean_face's_outermost_heavy_atom_ang": 2.4, "binding_energy_eV": {"r²SCAN": 101.14, "RPBE": 101.06, "PBEsol": 101.09}, "shifts": [{"from": "free Si(nPr)Cl3's Si bonded to C and 3 Cl", "eV": {"r²SCAN": -5.05, "RPBE": -4.99, "PBEsol": -4.76}, "initial-state_part_in_r²SCAN_eV": -2.67, "final-state_part_in_r²SCAN_eV": -2.38}], "in_r²SCAN": {"bader_charge_without_and_with_the_hole_e": [1.57, 0.97], "species'_gain_of_bader_electrons_with_the_hole": 0.76, "correction_for_the_hole's_images_already_included_eV": -0.02}}, {"line": "Cl 2p3/2", "atom": "Cl2", "which_is": "Cl, bonded to Ti of the surface", "atoms_like_it_with_itself": 1, "bond_lengths_ang": {"surface Ti": [2.36]}, "height_over_the_clean_face's_outermost_heavy_atom_ang": 2.4, "binding_energy_eV": {"r²SCAN": 198.11, "RPBE": 198.06, "PBEsol": 198.05}, "shifts": [{"from": "free Si(nPr)Cl3's Cl bonded to Si", "eV": {"r²SCAN": -5.34, "RPBE": -5.35, "PBEsol": -5.17}, "initial-state_part_in_r²SCAN_eV": -2.9, "final-state_part_in_r²SCAN_eV": -2.44}], "in_r²SCAN": {"bader_charge_without_and_with_the_hole_e": [-0.7, -0.02], "species'_gain_of_bader_electrons_with_the_hole": 0.42, "correction_for_the_hole's_images_already_included_eV": -0.05}}, {"line": "C 1s", "atom": "C3", "which_is": "C in C3H7Cl2Si, bonded to 2 H, C and Si", "atoms_like_it_with_itself": 1, "bond_lengths_ang": {"H": [1.09, 1.09], "C": [1.54], "Si": [1.88]}, "height_over_the_clean_face's_outermost_heavy_atom_ang": 4.2, "doubt": "With a hole in every cell the work function is under 2 eV, so the species probably draws too many electrons. In one such test, putting the holes twice as far apart cut those by 30%, and the line by 0.11 eV. The hole draws much of an electron from the slab, although it lies over 4 Å above the surface. That state may be weak in a spectrum, whose main line would then lie higher.", "binding_energy_eV": {"r²SCAN": 284.57, "RPBE": 284.54, "PBEsol": 284.53}, "shifts": [{"from": "free Si(nPr)Cl3's C bonded to 2 H, C and Si", "eV": {"r²SCAN": -3.33, "RPBE": -3.39, "PBEsol": -3.26}, "initial-state_part_in_r²SCAN_eV": -1.65, "final-state_part_in_r²SCAN_eV": -1.68}], "in_r²SCAN": {"bader_charge_without_and_with_the_hole_e": [-0.59, -1.36], "species'_gain_of_bader_electrons_with_the_hole": 0.48, "correction_for_the_hole's_images_already_included_eV": -0.21}}, {"line": "Cl 2p3/2", "atom": "Cl4", "which_is": "Cl in C3H7Cl2Si, bonded to Si, and to Ti of the surface", "atoms_like_it_with_itself": 2, "bond_lengths_ang": {"Si": [2.23], "surface Ti": [2.66]}, "height_over_the_clean_face's_outermost_heavy_atom_ang": 2.6, "binding_energy_eV": {"r²SCAN": 199.87, "RPBE": 199.76, "PBEsol": 199.73}, "shifts": [{"from": "free Si(nPr)Cl3's Cl bonded to Si", "eV": {"r²SCAN": -3.57, "RPBE": -3.65, "PBEsol": -3.49}, "initial-state_part_in_r²SCAN_eV": -1.29, "final-state_part_in_r²SCAN_eV": -2.28}], "in_r²SCAN": {"bader_charge_without_and_with_the_hole_e": [-0.76, -0.07], "species'_gain_of_bader_electrons_with_the_hole": 0.46, "correction_for_the_hole's_images_already_included_eV": -0.06}}, {"line": "C 1s", "atom": "C5", "which_is": "C in C3H7Cl2Si, bonded to 3 H and C", "atoms_like_it_with_itself": 1, "bond_lengths_ang": {"H": [1.09, 1.09, 1.1], "C": [1.53]}, "height_over_the_clean_face's_outermost_heavy_atom_ang": 3.3, "binding_energy_eV": {"r²SCAN": 285.38, "RPBE": 285.32, "PBEsol": 285.19}, "shifts": [{"from": "free Si(nPr)Cl3's C bonded to 3 H and C", "eV": {"r²SCAN": -2.7, "RPBE": -2.79, "PBEsol": -2.71}, "initial-state_part_in_r²SCAN_eV": -0.87, "final-state_part_in_r²SCAN_eV": -1.83}], "in_r²SCAN": {"bader_charge_without_and_with_the_hole_e": [0.0, -1.1], "species'_gain_of_bader_electrons_with_the_hole": 0.43, "correction_for_the_hole's_images_already_included_eV": -0.12}}, {"line": "C 1s", "atom": "C6", "which_is": "C in C3H7Cl2Si, bonded to 2 H and 2 C", "atoms_like_it_with_itself": 1, "bond_lengths_ang": {"H": [1.09, 1.09], "C": [1.53, 1.54]}, "height_over_the_clean_face's_outermost_heavy_atom_ang": 4.4, "doubt": "With a hole in every cell the work function is under 2 eV, so the species probably draws too many electrons. In one such test, putting the holes twice as far apart cut those by 30%, and the line by 0.11 eV. The hole draws much of an electron from the slab, although it lies over 4 Å above the surface. That state may be weak in a spectrum, whose main line would then lie higher.", "binding_energy_eV": {"r²SCAN": 285.74, "RPBE": 285.73, "PBEsol": 285.65}, "shifts": [{"from": "free Si(nPr)Cl3's C bonded to 2 H and 2 C", "eV": {"r²SCAN": -2.56, "RPBE": -2.58, "PBEsol": -2.5}, "initial-state_part_in_r²SCAN_eV": -1.21, "final-state_part_in_r²SCAN_eV": -1.35}], "in_r²SCAN": {"bader_charge_without_and_with_the_hole_e": [0.0, -1.05], "species'_gain_of_bader_electrons_with_the_hole": 0.45, "correction_for_the_hole's_images_already_included_eV": -0.25}}, {"line": "Ti 2p3/2", "atom": "Ti7", "which_is": "surface Ti bonded to 5 N, and to Si of the species", "atoms_like_it_with_itself": 1, "bond_lengths_ang": {"N": [2.09, 2.1, 2.12, 2.13, 2.15], "species Si": [2.6]}, "height_over_the_clean_face's_outermost_heavy_atom_ang": -0.1, "binding_energy_eV": {"r²SCAN": 454.74, "RPBE": 454.71, "PBEsol": 454.69}, "shifts": [{"from": "the substrate's own line", "eV": {"r²SCAN": 0.01, "RPBE": -0.04, "PBEsol": -0.07}, "initial-state_part_in_r²SCAN_eV": -0.05, "final-state_part_in_r²SCAN_eV": 0.06}], "in_r²SCAN": {"bader_charge_without_and_with_the_hole_e": [1.8, 1.41], "correction_for_the_hole's_images_already_included_eV": 0.0}}, {"line": "Ti 2p3/2", "atom": "Ti8", "which_is": "surface Ti bonded to 5 N, and to Cl of the species", "atoms_like_it_with_itself": 3, "bond_lengths_ang": {"N": [2.05, 2.11, 2.11, 2.11, 2.13], "species Cl": [2.74]}, "height_over_the_clean_face's_outermost_heavy_atom_ang": -0.1, "binding_energy_eV": {"r²SCAN": 454.96, "RPBE": 454.95, "PBEsol": 454.95}, "shifts": [{"from": "the substrate's own line", "eV": {"r²SCAN": 0.23, "RPBE": 0.2, "PBEsol": 0.19}, "initial-state_part_in_r²SCAN_eV": 0.35, "final-state_part_in_r²SCAN_eV": -0.12}], "in_r²SCAN": {"bader_charge_without_and_with_the_hole_e": [1.87, 1.49], "range_of_the_like_atoms'_initial-state_shifts_from_this_one_eV": [-0.02, 0.28], "correction_for_the_hole's_images_already_included_eV": 0.0}}], "agreement_of_the_functionals": {"shifts_whose_sign_they_agree_on": 7, "shifts_whose_sign_they_disagree_on": 0, "other_shifts_within_0.1_eV_of_zero_in_one_or_more": 1, "their_mean_span": "0.13 eV, or 5% of the shifts' mean size"}, "clean_face's_top_atoms'_binding_energies_in_r²SCAN_eV": ["Ti bonded to 5 N, 0.2 Å deep: 454.80", "Ti bonded to 6 N, 2.2 Å deep: 454.55"], "structure": {"about": "In Å, with z along the outward normal. The atoms with lines are numbered, and the rest of the species and the slab's nearest atoms follow.", "cell_ang": [[10.77, 0.0, 0.0], [0.0, 10.77, 0.0], [0.0, 0.0, 22.0]], "atoms": ["Si1 0.00 0.00 0.00", "Cl2 -3.24 1.64 -0.02", "C3 -0.71 -0.29 1.72", "Cl4 1.72 -1.41 0.11", "C5 -2.23 -2.16 0.81", "C6 -1.27 -1.71 1.92", "Ti7 -0.67 -0.11 -2.51", "Ti8 1.02 2.38 -2.52", "H -1.66 -2.34 -0.11", "H -2.99 -1.41 0.61", "H -2.72 -3.10 1.08", "H -1.80 -1.74 2.88", "H -0.44 -2.42 2.00", "H 0.05 -0.06 2.47", "H -1.51 0.45 1.83", "Cl 0.99 1.95 0.19", "N 1.00 2.38 -4.58", "N -0.65 -0.11 -4.61", "N -2.73 -0.53 -2.49", "N 1.44 0.31 -2.54", "N 3.09 2.79 -2.46", "N 0.59 4.45 -2.45", "N -1.07 1.98 -2.51", "N -0.24 -2.19 -2.49", "Ti -3.14 1.56 -2.38", "Ti -2.31 -2.60 -2.59", "Ti 1.84 -1.77 -2.52", "Ti -2.71 -0.50 -4.61", "Ti -1.07 1.95 -4.59", "Ti 3.07 2.79 -4.60", "Ti 0.60 4.43 -4.60", "Ti -0.23 -2.16 -4.60", "Ti 1.40 0.31 -4.60", "Ti 3.49 0.72 -2.60", "Ti 2.66 4.86 -2.60", "Ti -1.48 4.03 -2.59", "N -3.55 3.64 -2.51", "N 5.55 1.13 -2.51", "N -1.90 -4.66 -2.46", "N 3.92 -1.35 -2.47"]}, "run_times": ["the ground state of a slab in VASP, in PBEsol and then RPBE and then r²SCAN (118 atoms): 2,531 s on 16 vCPUs (Intel Xeon).", "a core hole of a slab in VASP, in PBEsol and then RPBE and then r²SCAN, 8 runs (118 atoms): 2,578 to 4,705 s each on 16 vCPUs (AMD EPYC, Intel Xeon)."]}